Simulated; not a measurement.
{"formula": "RhV3S8", "space_group": "C2", "property": "plasma frequency and Fermi velocity", "method": {"name": "r²SCAN+rVV10", "program": "The DFT code and BoltzTraP2 26.3.1", "known_error": "In our tests on 28 metals, its plasma frequencies missed the measured ones by 13% in the median and were mostly too high, most of all in the magnets Fe and FeSn, at 1.7 and 2.6 times the measured."}, "notes": ["BoltzTraP2 interpolated the bands from 1909 irreducible k-points. The sums over the Fermi surface are at 300 K, without spin–orbit coupling. The plasma frequency is Drude's, unscreened. All electrons are taken to have one mean free path λ, which isn't calculated. Correlations that make electrons heavier are left out.", "These are the figures of the magnetic order that is given, and can change much with that order.", "The remaining notes are on the crystal's structure and ground state.", "r²SCAN+rVV10 can give a metal moments that are too large, or that the real one lacks, and can choose the wrong order."], "caution": "Some of these results are doubtful; see the notes after them.", "structure": {"cell": {"a": 11.338, "b": 6.522, "c": 7.067, "beta": 122.65}, "sites": [["Rh", "2a", 0, 0, 0], ["V", "2a", 0, 0.4399, 0], ["V", "4c", 0.2309, 0.2186, 0.0156], ["S", "4c", 0.0004, 0.23, 0.2616], ["S", "4c", 0.0166, 0.7249, 0.7945], ["S", "4c", 0.2462, 0.4616, 0.2426], ["S", "4c", 0.2464, 0.9539, 0.2341]], "relaxed_in": "r²SCAN+rVV10", "starting_structure": "a calculated one from the Alexandria database"}, "values": {"plasma_frequency_eV": 0.17, "rms_fermi_velocity_1e5_m_per_s": 1.28, "resistivity_times_mean_free_path_1e-16_ohm_m2": null, "lowest_plasma_frequency_eV": 0.07, "highest_plasma_frequency_eV": 0.24, "resistivity_times_mean_free_path_along_best_axis_1e-16_ohm_m2": null, "resistivity_times_mean_free_path_along_worst_axis_1e-16_ohm_m2": null, "spin_polarisation_of_current_percent": 100}, "ground_state": {"method": "r²SCAN+rVV10", "program": "dft", "energy_above_hull_meV_per_atom": 44, "magnetic_order": "ferromagnetic", "kind_of_order_is_decided_in_this_method": false}, "notes_on_the_results": {"notes": ["The plasma frequency is 0.24 eV along b, 0.15 at 5° from a and 0.07 at 5° from the normal to the ab plane, with a root mean square of 0.17.", "The resistivity times λ is 1300 × 10⁻¹⁶ Ω m² along b, 2800 at 4° from a and 9500 at 4° from the normal to the ab plane, with a harmonic mean of 2400. A product of over 999 isn't given as a value, since it is only rough, and the k-mesh's noise can make it far too low.", "The mean plasma frequency is 0.17 eV for the majority spin and 0.00 eV for the minority spin, which add in squares. In these sums the two spins have 0.01 and 0.00 states per eV and atom. With one relaxation time, the current's spin polarisation is 100%, in favour of the majority spin.", "A plasma frequency under 0.2 eV may be mostly the k-mesh's noise.", "In this method it has few carriers, whose number rests on a slight overlap of the bands, so these figures are only rough.", "The remaining notes are on the crystal's structure and ground state.", "The crystal's relaxation began in space group R-3m with 12 atoms in the primitive cell, and didn't keep that symmetry.", "The magnetic order is undecided, since an order that lay near or below parallel spins in rougher runs has no final run on this structure.", "The ground state's bands, in r²SCAN+rVV10, touch or overlap only slightly, and that functional can close a real gap."]}, "run_times": {"this_property": ["r²SCAN+rVV10 single point with band energies, 9 runs (12 atoms, 400 k-points, spin-polarised): from 28 s (bands at 95 k-points) to 77 s (bands at 636 k-points) on 16 vCPUs, summing to 8.0 min.", "BoltzTraP2, band interpolation and Boltzmann transport, 4 runs (12 atoms, 6 bands): from 3 s (95 irreducible k-points) to 15 s (1,909 irreducible k-points) on 4 vCPUs (AMD EPYC), summing to 25 s.", "Together these used 2.2 vCPU-hours."]}}